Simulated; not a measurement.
{"formula": "LaCoGa2", "space_group": "Cmmm", "property": "magnetic ground state among collinear orders", "method": {"name": "r²SCAN", "program": "dft", "known_error": "On metals of V to Ni other than oxides and halides in our tests, it told rightly whether a magnet has a net moment or is an antiferromagnet in 82 of 96, made strong magnets' net moments 14% too large on average, and gave moments to 13 of 22 that have no magnetic order. Its competing phases and elements may have used any of our builds. Put on one zero, their energies agreed within 0.13 meV per atom in nine of ten, but about one magnetic run in fifty ended in another state."}, "notes": ["The moments are spins alone, and a site's is that within a sphere whose radius is about 0.4 of its atom's shortest bond.", "r²SCAN puts the magnetic metals Cr, Fe and Co too low in energy beside many of their compounds, so one that has been made can seem unstable, most of all where that element is among its competing phases.", "Plain r²SCAN's moments in the antiferromagnetic metals that we tested were about right where the measured ones are large, but 1 to 2 μB too high where those are about 2 μB or less. Plain r²SCAN also gives moments, small or large, to many metals that have no magnetic order."], "caution": "Some of these results are doubtful; see the notes after them.", "values": {"magnetic_order": "antiferromagnetic", "kind_of_order_is_decided_in_this_method": true, "net_moment_μB_per_formula_unit": 0.0, "site_moments_μB": {"Co": [1.39, -1.39]}, "list_of_orders": [{"order": "the ground state's order (spins opposed in all of the Co–Co pairs at 2.39 Å, all at 4.26 Å, all at 4.29 Å and half at 6.69 Å)", "energy_meV_per_magnetic_atom": -65}, {"order": "spins opposed in none of the Co–Co pairs at 2.39 Å, none at 4.26 Å, all at 4.29 Å and all at 6.69 Å", "energy_meV_per_magnetic_atom": -32}, {"order": "spins opposed in none of the Co–Co pairs at 2.39 Å, all at 4.26 Å, none at 4.29 Å and half at 6.69 Å", "energy_meV_per_magnetic_atom": -28}, {"order": "spins opposed in none of the Co–Co pairs at 2.39 Å, none at 4.26 Å, all at 4.29 Å and none at 6.69 Å", "energy_meV_per_magnetic_atom": -25}, {"order": "parallel spins (1.0 μB on Co)", "energy_meV_per_magnetic_atom": 0}]}, "structure": {"cell": {"a": 4.244, "b": 17.671, "c": 4.26}, "sites": [["La", "4i", 0, 0.3567, 0], ["Co", "4j", 0, 0.0696, 0.5], ["Ga", "2a", 0, 0, 0], ["Ga", "2c", 0.5, 0, 0.5], ["Ga", "4j", 0, 0.2074, 0.5]], "relaxed_in": "r²SCAN", "starting_structure": "a calculated one from the Alexandria database"}, "ground_state": {"method": "r²SCAN", "program": "dft", "energy_above_hull_meV_per_atom": 101}, "notes_on_the_results": {"notes": ["By their coarse meshes of k-points, the list's energies can be several meV off.", "Spins are opposed in all of the Co–Co pairs at 2.46 Å.", "This is the lowest state found from 13 collinear starts. The list's distances and energies, per Co, are from rougher runs with fewer k-points, on the structure relaxed from parallel spins. With the two compared states relaxed and with the full k-points, this state lies 74 meV per Co below parallel spins. The list leaves out further states, from −22 up.", "In its magnetic order, a distortion strains the crystal by up to 0.4% and shifts atoms by up to 0.02 Å, which is averaged out in the structure that is given."]}}